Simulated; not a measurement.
{"formula": "Sr3Zn2Sn3", "space_group": "Cmcm", "property": "orbital make-up of the electronic states", "method": {"name": "r²SCAN, with Löwdin's projections of the states", "program": "our DFT code", "known_error": "In our tests on 61 crystals, our DFT code and VASP agreed within 0.05 eV on a centre and 1 point on a share nine times in ten, but another choice of orbitals often changes a share by 10 to 60% of itself, and typically moves a centre by 0.1 eV, or by 0.3 for an early metal's d and 0.7 for a metal's p."}, "notes": ["Our DFT code projects the states on free atoms' orbitals, made orthogonal by Löwdin's method, and our own script averages over energy, so counts and shares are approximate.", "A shell's centre is the mean energy of the middle 80% of its filled states, over all its element's atoms, and its marks are the means around their 10% and 90% points. Its count includes its share of the bonds, so a formally empty shell has one too.", "In our tests against measurement (in arXiv:1505.05245 and arXiv:2007.11150), r²SCAN put the d states of Zn and Cd 1.6 to 3.2 eV too high.", "Energies are from the Fermi level, and states are counted down to −17 eV. A shell may have gaps between its marks, so its centre is a mean and needn't be a level. Weight in a distant band can pull a mark far out, and the centre too.", "Densities of states are of both spins, and are converged to about 5%, except beside narrow peaks and in dips. Those at the Fermi level are averaged over about 0.1 eV, so beside a steep edge they take in its tail.", "The rest of the states lies in shells that aren't named, such as most elements' outer s, or in no orbital, as between the atoms. Most metals' empty p shells aren't projected on, so their neighbours' counts and shares take in part of that weight.", "The empty d shell of Sr is projected on for the shares, and not for the counts.", "The d shell of Sr is wide enough to take in part of the neighbours' states, so its weight at the Fermi level can be too high.", "These states are calculated without spin–orbit coupling, which would split Sn 5p."], "values": {"filled_shells": {"Zn 3d": {"electrons_per_atom": 10.0, "centre_eV": -7.78, "lower_mark_eV": -8.1, "upper_mark_eV": -7.5}, "Sn 5s": {"electrons_per_atom": 1.7, "centre_eV": -7.58, "lower_mark_eV": -9.2, "upper_mark_eV": -3.8}, "Sn 5p": {"electrons_per_atom": 3.9, "centre_eV": -2.33, "lower_mark_eV": -5.2, "upper_mark_eV": -1.0}}, "states_at_the_fermi_level_per_eV_per_atom": 0.082, "mean_states_per_eV_per_atom_in_ranges_from_the_fermi_level": {"−1.5 to 0 eV": 0.38, "−0.3 to 0 eV": 0.054, "0 to 0.3 eV": 0.26, "0 to 1.5 eV": 0.55}, "shares_at_the_fermi_level_percent": {"Sr 4d": 40, "Sn 5p": 31, "Sn 5s": 5, "Zn 3d": 1, "the rest": 23}, "states_at_the_fermi_level_per_eV_per_atom_of_its_element": {"Sr 4d": 0.086, "Zn 3d": 0.002, "Sn 5s": 0.011, "Sn 5p": 0.068}}, "structure": {"cell": {"a": 4.926, "b": 11.524, "c": 16.013}, "sites": [["Sr", "4c", 0, 0.1284, 0.25], ["Sr", "8f", 0, 0.4074, 0.109], ["Zn", "8f", 0, 0.2891, 0.5962], ["Sn", "4c", 0, 0.8265, 0.25], ["Sn", "8f", 0, 0.1192, 0.0356]], "relaxed_in": "r²SCAN", "starting_structure": "a guess, made by putting other elements into a known structure and scaling its cell"}, "ground_state": {"method": "r²SCAN", "program": "our DFT code", "energy_above_hull_meV_per_atom": 49, "magnetic_order": "none"}, "notes_on_the_results": {"notes": ["Within 1.5 eV of the Fermi level the density of states, per eV and atom and averaged over about 0.1 eV, is highest (0.88) at −1.40 eV. It stays above half of that from −2.63 to −1.02 eV, which reaches beyond those 1.5 eV. Within 1.5 eV of the Fermi level it is lowest (0.045) at −0.10 eV."]}, "run_times": {"this_property": ["Our DFT code, r²SCAN single point with density of states, 2 runs (16 atoms, 192 k-points, 900-point k-mesh for the density of states): 2.4 to 2.6 min each on 16 vCPUs (Intel Xeon).", "Of these, the runs added for the analysis of the shells (methods run: r²SCAN) used 41 vCPU-minutes.", "Of these, the runs added for the analysis of the Fermi level (methods run: r²SCAN) used 38 vCPU-minutes.", "A calculation may also rest on runs that weren't added for it."]}}